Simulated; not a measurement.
{"formula": "VGa12Al6", "space_group": "R-3", "property": "relaxed structure and formation energy", "method": {"name": "r²SCAN", "program": "dft", "known_error": "On alloys and other crystals with few anions or none in our tests, it missed measured formation enthalpies by 0.05 eV per atom and volumes by 1.5% on average. Its competing phases and elements may have used any of our builds. Put on one zero, their energies agreed within 0.13 meV per atom in nine of ten, but about one magnetic run in fifty ended in another state."}, "notes": ["A learned potential took the relaxation's first steps, and DFT finished it. No distortion of lower symmetry was looked for, except any that an order of spins or orbitals brings, so the crystal may be unstable against one.", "The hull is built from a list of measured and predicted phases of these elements, in the same method. Most of those were relaxed by a learned potential and then loosely by DFT, which in a few left the potential's cell as it was.", "In our tests the cohesive energies of 22 transition metals missed by 0.4 eV per atom on average, and a compound carries its elements' errors in proportion.", "The states at the Fermi level are averaged over about 0.1 eV.", "A label such as Ga1 counts that element's sites, in the structure's order.", "The formation energy is relative to bcc V, α-Ga and fcc Al.", "Our list of phases has no other structure of this formula, so none was compared."], "caution": "Some of these results are doubtful; see the notes after them.", "values": {"formation_energy_eV_per_atom": 0.004, "energy_above_hull_meV_per_atom": 75, "cohesive_energy_eV_per_atom": 3.17, "band_gap_eV": 0.0, "states_at_fermi_level_per_eV_per_atom": 0.26, "unenhanced_sommerfeld_coefficient_mJ_per_K2_per_mol_of_atoms": 0.62, "density_g_per_cm3": 5.24, "volume_Å3_per_atom": 17.51, "magnetic_order": "none", "dimensions_of_bonding": 3, "is_polar": false, "nearest_neighbours_Å": {"Ga–Ga": 2.59, "Ga–Al": 2.63, "V–Al": 2.64}, "neighbours": {"V": "6 Al at 2.64 Å and 6 Ga at 2.70 Å [icosahedron]", "Ga1": "5 Ga at 2.59 to 3.19 Å, 4 Al at 2.63 to 2.93 Å and 1 V at 2.70 Å", "Ga2": "5 Ga (4 at 2.59 to 2.77 and 1 at 3.19 Å) and 2 Al at 2.76 and 2.84 Å", "Al": "6 Ga at 2.63 to 2.93 Å, 1 V at 2.64 Å and 3 Al (2 at 2.76 and 1 at 2.83 Å)"}, "lowest_mixture_of_other_formulas": [{"formula": "Ga", "share_of_atoms": 0.632}, {"formula": "VAl3", "space_group": "I4/mmm", "share_of_atoms": 0.21, "formation_energy_eV_per_atom": -0.336, "structure_is_from": "the Materials Project"}, {"formula": "Al", "share_of_atoms": 0.158}], "energy_above_that_mixture_meV_per_atom": 75}, "structure": {"cell": {"a": 10.611, "c": 10.236}, "sites": [["V", "3a", 0, 0, 0], ["Ga", "18f", -0.0455, 0.1273, 0.7909], ["Ga", "18f", 0.0087, 0.2012, 0.4193], ["Al", "18f", 0.056, 0.5727, 0.6203]], "relaxed_in": "r²SCAN", "before_relaxation": {"source": "a calculated one from the Alexandria database", "space_group": "R-3", "cell": {"a": 10.676, "c": 10.343}, "sites": [["V", "3a", 0, 0, 0], ["Ga", "18f", 0.0485, 0.1826, 0.7875], ["Ga", "18f", 0.0848, 0.2157, 0.4135], ["Al", "18f", 0.0601, 0.4666, 0.7149]]}}, "notes_on_the_results": {"notes": ["The crystal's relaxation moved far from the starting structure.", "No lower state came from starting with parallel or opposed spins."]}, "run_times": {"relaxation_and_ground_state": ["The learned potential PET-OMat, first guess at the structure, which DFT may not use (19 atoms): 7 s on 4 vCPUs (AMD EPYC).", "r²SCAN single point (19 atoms, 54 k-points, spin-polarised): 48 s on 4 vCPUs (Intel Xeon).", "r²SCAN single point, 7 runs: from 4 s (19 atoms, 5×5×5 k-mesh, light settings) to 41 s (38 atoms, 64 k-points, spin-polarised, light settings) on 16 vCPUs, summing to 1.9 min.", "r²SCAN relaxation (19 atoms, 128 k-points, 15 steps): 26 s on 16 vCPUs (AMD EPYC).", "r²SCAN single point with band energies (19 atoms, 160 k-points, bands at 136 k-points): 13 s on 16 vCPUs (AMD EPYC).", "Together these used 44 vCPU-minutes."]}}